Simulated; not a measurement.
{"formula": "ScPtCu2", "space_group": "Pmmn", "property": "plasma frequency and Fermi velocity", "method": {"name": "r²SCAN", "program": "The DFT code and BoltzTraP2 26.3.1", "known_error": "In our tests on 28 metals, its plasma frequencies missed the measured ones by 13% in the median and were mostly too high, most of all in the magnets Fe and FeSn, at 1.7 and 2.6 times the measured."}, "notes": ["BoltzTraP2 interpolated the bands from 765 irreducible k-points. The sums over the Fermi surface are at 300 K, without spin–orbit coupling. The plasma frequency is Drude's, unscreened. All electrons are taken to have one mean free path λ, which isn't calculated. Correlations that make electrons heavier are left out."], "caution": "The crystal's structure or ground state is in some doubt; see the notes after the results.", "structure": {"origin_choice": 2, "cell": {"a": 4.513, "b": 5.318, "c": 4.858}, "sites": [["Sc", "2a", 0.25, 0.25, 0.1414], ["Pt", "2b", 0.25, 0.75, 0.1854], ["Cu", "4e", 0.25, 0.5026, 0.6501]], "relaxed_in": "r²SCAN", "starting_structure": "a calculated one from the Open Quantum Materials Database"}, "values": {"plasma_frequency_eV": 4.65, "rms_fermi_velocity_1e5_m_per_s": 5.49, "resistivity_times_mean_free_path_1e-16_ohm_m2": 13.3, "lowest_plasma_frequency_eV": 4.02, "highest_plasma_frequency_eV": 5.01, "resistivity_times_mean_free_path_along_best_axis_1e-16_ohm_m2": 11.4, "resistivity_times_mean_free_path_along_worst_axis_1e-16_ohm_m2": 16.9}, "ground_state": {"method": "r²SCAN", "program": "dft", "energy_above_hull_meV_per_atom": 47, "magnetic_order": "none"}, "notes_on_the_results": {"notes": ["The plasma frequency is 5.01 eV along b, 4.87 along a and 4.02 along c, with a root mean square of 4.65. On their own k-mesh, these sums have 0.40 states per eV and atom at the Fermi level.", "The resistivity times λ is 11.4 × 10⁻¹⁶ Ω m² along b, 12.6 along a and 16.9 along c, with a harmonic mean of 13.3.", "The remaining notes are on the crystal's structure and ground state.", "Another structure of this formula, one from Alexandria in space group I4/mmm, lies 7 meV per atom below the crystal."]}, "run_times": {"this_property": ["r²SCAN single point with band energies (8 atoms, 392 k-points, bands at 126 k-points): 21 s on 4 vCPUs (AMD EPYC).", "r²SCAN single point with band energies, 4 runs (8 atoms, 392 k-points): from 9 s (bands at 300 k-points) to 13 s (bands at 765 k-points) on 16 vCPUs (AMD EPYC), summing to 46 s.", "BoltzTraP2, band interpolation and Boltzmann transport, 3 runs (8 atoms, 6 bands): from 5 s (126 irreducible k-points) to 7 s (765 irreducible k-points) on 4 vCPUs (AMD EPYC), summing to 17 s.", "Together these used 15 vCPU-minutes."]}}